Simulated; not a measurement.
{"formula": "TbH2I", "space_group": "R-3m", "property": "effective masses", "method": {"name": "r²SCAN+rVV10 without spin–orbit coupling or phonons, as the bare bands' conductivity masses, averaged over each edge's carriers at 300 K", "program": "Our DFT code and BoltzTraP2 26.3.1", "known_error": "We have no test with 4f electrons in the core, and in our tests against HSE06 with spin–orbit coupling, r²SCAN's mean masses were 8% off for the electrons of 12 semiconductors and 13% off for the holes of nine, which were mostly too light."}, "notes": ["A carrier's mass is the harmonic mean over directions.", "The distance to the next band is the least at one k-point, among the states within 0.1 eV of the edge.", "Spin–orbit coupling on its heavy atoms can change the masses markedly.", "Real 4f levels, which are left out, can lie within the gap, and then take the place of a band edge.", "Coordinates of k are in the reciprocal axes of the conventional cell.", "The remaining notes are on the crystal's structure and ground state.", "Tb is calculated as trivalent, with its 4f electrons held in the core, so their moment and levels are left out. Its PAW file is pslibrary's, regenerated with an added f projector that was set by agreement with VASP.", "The gap in r²SCAN+rVV10 is typically 20 to 30% too narrow, by our tests.", "The ground state's values with spin–orbit coupling are our DFT code's without it, plus the changes that VASP finds in r²SCAN, since our DFT code can't add it with our PAW files that hold 4f electrons in the core."], "values": {"electron_mass_mₑ": 1.2, "electron_masses_by_direction_mₑ": {"in the ab plane": 0.96, "along c": 2.3}, "electron_density_of_states_mass_mₑ": 4.3, "effective_density_of_conduction_states_at_300_K_per_cm3": 2.3e+20, "conduction_bottom_at": "near k = (0.31, 0.33, 1.27)", "distance_to_the_next_conduction_band_eV": 0.52, "hole_mass_mₑ": 0.43, "hole_masses_by_direction_mₑ": {"in the ab plane": 0.29, "along c": 5.8}, "hole_density_of_states_mass_mₑ": 0.63, "effective_density_of_valence_states_at_300_K_per_cm3": 1.3e+19, "valence_top_at": "Γ", "distance_to_the_next_valence_band_eV": 0.95}, "structure": {"cell": {"a": 3.856, "c": 33.112}, "sites": [["Tb", "6c", 0, 0, 0.1188], ["H", "6c", 0, 0, 0.1861], ["H", "6c", 0, 0, 0.4569], ["I", "6c", 0, 0, 0.2798]], "relaxed_in": "r²SCAN+rVV10", "starting_structure": "a calculated one, made by putting other elements into a structure from the Materials Project or the Crystallography Open Database and relaxing it with the learned potential PET-OMat"}, "ground_state": {"method": "r²SCAN+rVV10", "program": "our DFT code", "energy_above_hull_meV_per_atom": 0, "magnetic_order_without_4f_moments": "none"}, "run_times": {"this_property": ["Our DFT code, r²SCAN+rVV10 single point with band energies, 3 runs (8 atoms, 100 k-points): from 7 s (bands at 1 k-point) to 24 s (bands at 49 k-points) on 4 vCPUs (Intel Xeon), summing to 40 s.", "Our DFT code, r²SCAN+rVV10 single point with band energies, 4 runs (8 atoms, 100 k-points): from 7 s (bands at 320 k-points) to 12 s (bands at 258 k-points) on 16 vCPUs (Intel Xeon), summing to 38 s.", "BoltzTraP2, band interpolation and Boltzmann transport (8 atoms, 3 bands, 572 irreducible k-points): 23 s on 4 vCPUs (AMD EPYC).", "Together these used 14 vCPU-minutes."]}}